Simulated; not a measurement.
{"formula": "MgNiCu4Zn2", "space_group": "P4/mmm", "property": "plasma frequency and Fermi velocity", "method": {"name": "r²SCAN", "program": "The DFT code and BoltzTraP2 26.3.1", "known_error": "In our tests on 28 metals, its plasma frequencies missed the measured ones by 13% in the median and were mostly too high, most of all in the magnets Fe and FeSn, at 1.7 and 2.6 times the measured."}, "notes": ["BoltzTraP2 interpolated the bands from 1183 irreducible k-points. The sums over the Fermi surface are at 300 K, without spin–orbit coupling. The plasma frequency is Drude's, unscreened. All electrons are taken to have one mean free path λ, which isn't calculated. Correlations that make electrons heavier are left out."], "caution": "The crystal's structure or ground state is in some doubt; see the notes after the results.", "structure": {"cell": {"a": 3.802, "c": 6.924}, "sites": [["Mg", "1a", 0, 0, 0], ["Ni", "1d", 0.5, 0.5, 0.5], ["Cu", "4i", 0, 0.5, 0.2641], ["Zn", "1b", 0, 0, 0.5], ["Zn", "1c", 0.5, 0.5, 0]], "relaxed_in": "r²SCAN", "starting_structure": "a calculated one from the Open Quantum Materials Database"}, "values": {"plasma_frequency_eV": 7.16, "rms_fermi_velocity_1e5_m_per_s": 8.08, "resistivity_times_mean_free_path_1e-16_ohm_m2": 7.98, "lowest_plasma_frequency_eV": 6.7, "highest_plasma_frequency_eV": 7.38, "resistivity_times_mean_free_path_along_best_axis_1e-16_ohm_m2": 7.67, "resistivity_times_mean_free_path_along_worst_axis_1e-16_ohm_m2": 8.7}, "ground_state": {"method": "r²SCAN", "program": "dft", "energy_above_hull_meV_per_atom": 84, "magnetic_order": "none"}, "notes_on_the_results": {"notes": ["The plasma frequency is 7.38 eV in the ab plane and 6.70 along c, with a root mean square of 7.16. On their own k-mesh, these sums have 0.38 states per eV and atom at the Fermi level.", "The resistivity times λ is 7.67 × 10⁻¹⁶ Ω m² in the ab plane and 8.70 along c, with a harmonic mean of 7.98.", "The remaining notes are on the crystal's structure and ground state.", "The crystal's relaxation moved far from the starting structure."]}, "run_times": {"this_property": ["r²SCAN single point with band energies, 2 runs (8 atoms, 400 k-points): 10 s (bands at 84 k-points) and 11 s (bands at 196 k-points) on 4 vCPUs (AMD EPYC).", "r²SCAN single point with band energies, 5 runs (8 atoms, 400 k-points): from 8 s (bands at 320 k-points) to 33 s (bands at 1,183 k-points) on 16 vCPUs, summing to 86 s.", "BoltzTraP2, band interpolation and Boltzmann transport, 4 runs (8 atoms, 6 bands): from 13 s (196 irreducible k-points) to 25 s (1,183 irreducible k-points) on 4 vCPUs (AMD EPYC), summing to 68 s.", "Together these used 29 vCPU-minutes."]}}